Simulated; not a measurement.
{"formula": "K3LaNd2O6", "space_group": "C2/m", "property": "band gap", "method": {"name": "HSE06, without phonons or spin–orbit coupling", "program": "our DFT code", "known_error": "In our tests on crystals other than halides to which it gave 4 to 6 eV, HSE06 missed 14 measured band gaps by 0.4 eV on average, nearly always too narrow, and 28 edges of absorption by as much, either way."}, "notes": ["Real 4f levels can lie within the gap, and absorb light below it.", "Coordinates of k are in the reciprocal axes of the conventional cell.", "The remaining notes are on the crystal's structure and ground state.", "Nd is calculated as trivalent, with its 4f electrons held in the core, so their moment and levels are left out. Its PAW file is pslibrary's, regenerated with an added f projector that was set by agreement with VASP."], "values": {"band_gap_eV": 5.15, "gap_type": "direct", "valence_top_at": "zone-boundary point k = (0.5, 0.5, 0)", "conduction_bottom_at": "zone-boundary point k = (0.5, 0.5, 0)", "least_direct_gap_eV": 5.15}, "structure": {"cell": {"a": 16.337, "b": 3.653, "c": 7.53, "beta": 105.67}, "sites": [["K", "2a", 0, 0, 0], ["K", "4i", 0.3326, 0, 0.6665], ["La", "2c", 0, 0, 0.5], ["Nd", "4i", 0.3325, 0, 0.1644], ["O", "4i", 0.1559, 0, 0.619], ["O", "4i", 0.1796, 0, 0.0525], ["O", "4i", 0.4857, 0, 0.2779]], "relaxed_in": "r²SCAN", "starting_structure": "a calculated one from the Alexandria database"}, "ground_state": {"method": "r²SCAN", "program": "our DFT code", "energy_above_hull_meV_per_atom": 1, "band_gap_eV": 4.12, "magnetic_order_without_4f_moments": "none"}, "notes_on_the_results": {"notes": ["The conduction bands are as low at the zone-boundary point k = (1, 0, 0), to within 0.01 eV."]}, "run_times": {"this_property": ["Our DFT code, HSE06 single point with band energies (12 atoms, 30 k-points, bands at 5 k-points): 38 s on 16 vCPUs (AMD EPYC)."]}}